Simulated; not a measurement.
{"film": "amorphous In–Ga–Zn oxide (In:Ga:Zn = 3:1:1)", "defect": "an oxygen vacancy", "method": "Plane-wave PAW DFT in VASP 6.6.1, with the potentials In_d, Ga_d_GW, Zn, O and H, at 450 eV, in a periodic amorphous cell of about 72 metal atoms, made self-consistent at the one k-point (¼, ¼, ¼). Each run begins with a rough one in PBEsol, which in a charged cell gives a BRMIX warning, as it starts from neutral atoms. Every run is a single point at a structure that r²SCAN relaxed in our DFT code, in a cell that a learned potential had quenched. A defect's structure is a minimum from a search about one site. It needn't be the lowest there, nor its charge the stable one. The cell has one defect for about 100 O, and a uniform background cancels any charge. Its O are matched to the perfect film's by the least movement, which also names any vacant site, and a distance from the defect is from the nearest of that site and its H. r²SCAN and LAK are meta-GGAs, and HSE06 is a screened hybrid. A quadrupole coupling, as NMR sees it, is C_Q = eQV_zz/h, where V_zz is the largest principal value in size of the electric field gradient at the nucleus, with the atoms at rest and no spin. η is that tensor's asymmetry, from 0 to 1, and near 1 the sign of C_Q means little. Q is 2.85783 for ²H, −25.58 for ¹⁷O, 772 for ¹¹⁵In, 107 for ⁷¹Ga and 122 for ⁶⁷Zn, in mb (Pyykkö, Mol. Phys. 116, 1328, 2018), the last good to 8%. The cores are frozen, so their polarisation is left out. The atoms described are any H, any hydroxyl's O, the nearest metal to any H on metal and, where electrons are trapped, the nearby metal or pair of metals whose spheres gain most s electrons in r²SCAN. Beside an H, those must also match the metals that hold the electrons in our DFT code. If that leaves no O or no metal, the most changed one is added, which is that within 4 Å whose 1s level the defect moves most, up or down. In, Ga and Zn count as bonded to O within 2.65, 2.35 and 2.5 Å, and to H within 2.45, 2.2 and 2.25, and H to O within 1.3.", "film's_making": "The film is modelled by 8 cubic, periodic and stoichiometric cells of 168 atoms, with no surface and no hydrogen of their own. A learned potential cooled each from a melt, at 10 K/ps from 1,900 to 700 K, at no pressure. r²SCAN relaxed the cells to zero pressure, though a cube keeps a shear stress of about 1 GPa, and aged them: it put a vacancy (neutral, and +2) or a proton at each O, or a hydride beside each metal atom, relaxed, undid that and relaxed again, and kept any form that was over 0.04 eV lower with no O–O or metal–metal bond. A wider search can still find lower ones. A sputtered or ALD film isn't made so, and its structure may differ.", "known_errors": "Against PySCF's r²SCAN with all electrons in 11 small molecules, the gradients at In, Ga and Zn were on average 10 to 12% too small with the usual potentials, and 2 to 4% with semicore ones, which free the next s and p shells. With either they were about 4% too small at O, and 3% too large at H. In four cells of amorphous InGaZnO₄, semicore potentials raised In's by 10%, Ga's by 9% and Zn's by 4%. No value here is corrected for that. In five defects' cells with the usual potentials, a cutoff of 600 eV or four k-points moved an element's in r²SCAN by under 1% on average. No larger cell was tried, and no second code has repeated a film.", "lab_check": "Against seven measured couplings of Zn, Ga and O in crystalline oxides and hydroxides, r²SCAN's median miss was 20%, which misses our bar of 15%, LAK's 20% and HSE06's 18%. r²SCAN's were 20 to 26% too small at three Ga, 43% at the one Zn, and up to 17% too large at three O. With semicore potentials, which we tried afterwards, its median miss was 18%. We found none at In or H, or in a film.", "series": "Quadrupole couplings: oxygen vacancies in amorphous In–Ga–Zn oxide (In:Ga:Zn = 3:1:1)", "cell": {"name": "cell 5, site 107", "atoms_with_no_defect": "In42 Ga14 Zn14 O98", "side_Å": 13.07, "film's_density_g/cm³": 6.27}, "charge": "0", "metals_about_the_vacant_site_in_the_perfect_film": "In3Zn", "atoms_within_4_Å_of_the_defect_or_described_below,_by_their_numbers_in_this_cell,_xyz_in_Å": "the vacant site: 0.00 0.00 0.00; In 31: -0.92 -0.01 1.72; In 24: -1.48 -1.14 -0.93; Zn 59: 0.09 2.34 -0.81; O 77: 0.55 -1.64 -1.99; In 5: 2.02 -1.64 -0.52; Zn 68: 2.24 1.13 1.44; O 93: -1.46 2.06 1.54; O 127: 1.31 1.60 -2.12; O 104: 0.95 0.48 2.77; O 95: -2.86 -0.59 0.70; O 88: 3.00 0.30 -0.13; O 74: -1.46 0.28 -2.70; O 126: 1.17 2.80 0.76; O 96: 2.04 -2.11 1.55; O 137: -0.99 -3.20 -0.38; In 19: 0.54 -0.05 -3.47; O 92: -0.58 -2.21 2.72; O 110: -1.48 3.14 -1.60; Zn 57: -0.31 -3.63 1.41", "about_this_form": ["In r²SCAN this form's highest filled level lies over the conduction edge or within 0.3 eV of it, so in a larger cell the band may take its electrons."], "nuclei": [{"nucleus": "¹⁷O of atom 95", "is": "the most changed O within 4 Å", "neighbours_(and_how_many_O_each_metal_has)": "Zn at 1.89 Å (4 O), In at 2.19 Å (6 O), In at 2.21 Å (5 O), In at 2.27 Å (5 O)", "from_the_defect_Å": 3.0, "in_the_perfect_film": "Zn at 1.89 Å (3 O), In at 2.20 Å (6 O), In at 2.23 Å (6 O), In at 2.25 Å (6 O)", "moved_from_there_Å": 0.18, "in_the_perfect_film_in_r²SCAN": {"C_Q_MHz": 1.59, "η": 0.26}, "C_Q_MHz": {"r²SCAN": 1.88, "LAK": 1.75, "HSE06": 1.83}, "η": {"r²SCAN": 0.99, "LAK": 0.82, "HSE06": 0.93}}, {"nucleus": "¹¹⁵In of atom 31", "is": "a metal with a share of the trapped electrons", "neighbours": "O at 2.15, 2.20, 2.24, 2.27 and 2.44 Å; nearest metal In at 2.93 Å", "from_the_defect_Å": 1.95, "in_the_perfect_film": "O at 2.12, 2.12, 2.18, 2.20, 2.23 and 2.34 Å; nearest metal In at 3.14 Å", "moved_from_there_Å": 0.18, "s_electrons_gained_in_r²SCAN": 0.1, "in_the_perfect_film_in_r²SCAN": {"C_Q_MHz": -110, "η": 0.2}, "C_Q_MHz": {"r²SCAN": -107, "LAK": -114, "HSE06": -120}, "η": {"r²SCAN": 0.83, "LAK": 0.8, "HSE06": 0.79}}, {"nucleus": "¹¹⁵In of atom 24", "is": "a metal with a share of the trapped electrons", "neighbours": "O at 2.12, 2.19, 2.21, 2.27 and 2.34 Å; nearest metal In at 2.93 Å", "from_the_defect_Å": 2.08, "in_the_perfect_film": "O at 2.11, 2.15, 2.16, 2.19, 2.20 and 2.36 Å; nearest metal Ga at 2.98 Å", "moved_from_there_Å": 0.15, "s_electrons_gained_in_r²SCAN": 0.07, "in_the_perfect_film_in_r²SCAN": {"C_Q_MHz": 157, "η": 0.92}, "C_Q_MHz": {"r²SCAN": -139, "LAK": -151, "HSE06": -154}, "η": {"r²SCAN": 0.13, "LAK": 0.11, "HSE06": 0.11}}], "other_atoms_within_4_Å": {"columns": "the atom (and its neighbours), its distance from the defect in Å, C_Q in MHz in the perfect film in r²SCAN, the same here in r²SCAN, LAK and HSE06, and η here in r²SCAN", "rows": ["Zn 59 (3 O, was 4 O) 2.48 9.2 42.6 43.3 42.6 0.19", "O 77 (In4) 2.64 3.30 2.76 2.63 3.06 0.92", "In 5 (5 O) 2.65 -197 -287 -284 -304 0.09", "Zn 68 (4 O) 2.89 -17.3 20.6 21.2 21.1 0.93", "O 93 (In2Ga) 2.96 -3.56 -3.76 -3.53 3.92 0.99", "O 127 (In2Zn2) 2.96 2.84 3.08 2.98 3.18 0.87", "O 104 (In2Zn) 2.97 -4.14 4.54 4.20 4.68 0.74", "O 88 (In3Zn) 3.02 2.79 2.65 2.57 2.65 0.34", "O 74 (In3Ga) 3.08 -1.17 -1.28 -1.19 -1.44 0.62", "O 126 (In2Zn2) 3.13 2.21 -2.37 -2.31 -2.40 0.65", "O 96 (In2Ga) 3.32 4.88 5.40 5.06 5.67 0.37", "O 137 (In3Zn) 3.37 -1.41 1.29 1.27 -1.30 1.00", "In 19 (6 O) 3.51 -121 -119 -117 -127 0.64", "O 92 (In2GaZn) 3.55 -2.08 -2.09 -2.03 -2.23 0.92", "O 110 (In2Zn) 3.82 6.16 6.02 5.57 6.29 0.14", "Zn 57 (4 O) 3.91 15.2 15.3 15.7 15.7 0.64"]}, "run_times": ["r²SCAN ground state, with core levels and field gradients, in VASP, 2 runs (167 to 168 atoms): 597 to 1,169 s each on 16 vCPUs (AMD EPYC, Intel Xeon).", "LAK ground state, with core levels and field gradients, in VASP (167 atoms): 1,030 s on 16 vCPUs (AMD EPYC).", "HSE06 ground state, with core levels and field gradients, in VASP (167 atoms): 3,788 s on 16 vCPUs (AMD EPYC)."]}